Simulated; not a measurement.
{"formula": "C7H10N6O8", "space_group": "C2/c", "property": "relaxed structure and formation energy", "method": {"name": "r²SCAN+rVV10", "program": "dft", "known_error": "On molecular and organic crystals with hydrogen in our tests, none with a Hubbard U, it put 14 formation energies 0.1 eV per atom below their measured enthalpies, and made volumes 5% too small, on average. Its competing phases and elements may have used any of our builds. Put on one zero, their energies agreed within 0.13 meV per atom in nine of ten, but about one magnetic run in fifty ended in another state."}, "notes": ["The hull is built from a list of measured and predicted phases of these elements, in the same method. Most of those were relaxed by a learned potential and then loosely by DFT, which in a few left the potential's cell as it was.", "The formation energy leaves out zero-point energy, which matters with so much hydrogen, and in our tests those of compounds rich in N–H bonds lay 0.06 to 0.19 eV per atom below their measured enthalpies.", "The cohesive energy is relative to free atoms, and not to free molecules.", "An organic compound can lie far above the hull and still keep, since its bonds change only over high barriers.", "The groups are judged by their atoms' distances, and leave out bonds to metals.", "A label such as C1 counts that element's sites, in the structure's order.", "The formation energy is relative to graphite, H₂ molecules, O₂ molecules and N₂ molecules.", "Our list of phases has no other structure of this formula, so none was compared.", "In a crystal of molecules, the gap in r²SCAN+rVV10 was typically 35 to 45% narrower than by G₀W₀ in our tests."], "structure": {"cell": {"a": 20.55, "b": 8.388, "c": 6.565, "beta": 107.25}, "sites": [["C", "4e", 0, 0.1609, 0.25], ["C", "8f", 0.0531, 0.4084, 0.3686], ["C", "8f", 0.1607, 0.0948, 0.0641], ["C", "8f", 0.2249, 0.1873, 0.1889], ["H", "8f", 0.0413, 0.0573, 0.8463], ["H", "8f", 0.0978, 0.1807, 0.4466], ["H", "8f", 0.1075, 0.3948, 0.9848], ["H", "8f", 0.1475, 0.425, 0.5853], ["H", "8f", 0.256, 0.3735, 0.354], ["O", "8f", 0.1061, 0.1701, 0.9987], ["O", "8f", 0.1694, 0.0515, 0.5361], ["O", "8f", 0.2117, 0.3151, 0.2829], ["O", "8f", 0.2185, 0.3582, 0.8075], ["N", "4e", 0, 0.0055, 0.25], ["N", "4e", 0, 0.4901, 0.25], ["N", "8f", 0.0535, 0.2441, 0.3732], ["N", "8f", 0.1071, 0.4834, 0.4857]], "relaxed_in": "r²SCAN+rVV10", "before_relaxation": {"source": "a measured one from the Crystallography Open Database", "space_group": "C2/c", "cell": {"a": 20.829, "b": 8.428, "c": 6.842, "beta": 108.4}, "sites": [["C", "4e", 0, 0.1586, 0.25], ["C", "8f", 0.0525, 0.4047, 0.367], ["C", "8f", 0.1594, 0.0931, 0.0654], ["C", "8f", 0.2235, 0.1835, 0.1874], ["H", "8f", 0.035, 0.042, 0.828], ["H", "8f", 0.088, 0.188, 0.433], ["H", "8f", 0.107, 0.42, 0.983], ["H", "8f", 0.14, 0.43, 0.563], ["H", "8f", 0.249, 0.359, 0.336], ["O", "8f", 0.1059, 0.1696, 0.9981], ["O", "8f", 0.1672, 0.0529, 0.5424], ["O", "8f", 0.211, 0.3121, 0.2752], ["O", "8f", 0.2206, 0.3629, 0.8048], ["N", "4e", 0, 0.0051, 0.25], ["N", "4e", 0, 0.4864, 0.25], ["N", "8f", 0.0532, 0.2417, 0.3702], ["N", "8f", 0.1058, 0.4795, 0.484]]}}, "values": {"formation_energy_eV_per_atom": -0.697, "energy_above_hull_meV_per_atom": 73, "cohesive_energy_eV_per_atom": 4.86, "band_gap_eV": 3.67, "gap_is_direct": true, "least_direct_gap_eV": 3.67, "density_g_per_cm3": 1.88, "volume_Å3_per_atom": 8.72, "magnetic_order": "none", "covalent_groups_of_non_metals_per_formula_unit": {"C3H8N6": 1, "C2HO4": 2}, "dimensions_of_bonding": 0, "is_polar": false, "nearest_neighbours_Å": {"H–N": 1.02, "H–O": 1.02, "C–O": 1.22, "C–N": 1.3}, "neighbours": {"C1 and C2": "3 N at 1.30 to 1.38 Å", "C3 and C4": "2 O at 1.22 to 1.30 Å (125 to 126° apart) and 1 C at 1.54 Å", "H1": "1 N at 1.04 Å, facing 1 O at 1.70 Å (N–H···O 177°)", "H2, H3 and H4": "1 N at 1.02 to 1.04 Å, facing 1 O at 1.78 to 1.89 Å (N–H···O 166 to 176°)", "H5": "1 O at 1.02 Å, facing 1 O at 1.62 Å (O–H···O 174°)", "O1, O2 and O4": "1 C at 1.22 to 1.26 Å", "O3": "1 H at 1.02 Å and 1 C at 1.30 Å", "N1 and N4": "2 H at 1.02 to 1.04 Å (119° apart) and 1 C at 1.30 to 1.31 Å", "N2": "2 C at 1.33 Å (118° apart)", "N3": "1 H at 1.04 Å and 2 C at 1.35 and 1.38 Å (C–N–C 120°)"}, "lowest_mixture_of_other_formulas": [{"formula": "C3H3O3N3", "space_group": "C2/c", "share_of_atoms": 0.645, "formation_energy_eV_per_atom": -0.711, "structure_is_from": "the Materials Project"}, {"formula": "NH4HCO3", "space_group": "Pccn", "share_of_atoms": 0.323, "formation_energy_eV_per_atom": -0.965, "structure_is_from": "the Materials Project"}, {"formula": "C", "share_of_atoms": 0.032}], "energy_above_that_mixture_meV_per_atom": 73}, "measured": ["Measured at 295 K: a = 20.829 Å, b = 8.428 Å, c = 6.842 Å and β = 108.40° (Zhang et al., Acta Crystallographica E, 2005; COD 2204925). The relaxed volume is 5.2% smaller. In the measured cell, the relaxed fractional coordinates put every atom but H within 0.08 Å of its measured place, and every H within 0.22 Å. A measured place of H is often rough, above all where it was found with X-rays, which hardly see H and put it too near the atom that it is bonded to."], "notes_on_the_results": {"notes": ["DFT reaches this structure both by itself and after a learned potential has taken the relaxation's first steps. No distortion of lower symmetry was looked for, except any that an order of spins or orbitals brings, so the crystal may be unstable against one.", "Its volume ends 5% smaller than in the measured structure from which it began. The calculation leaves out thermal and zero-point expansion.", "The strongest bonds, judged by their lengths, form separate C₃H₈N₆ and C₂HO₄ groups, and the shortest contact between those is H–O at 1.62 Å. That joins two of one kind of part, and not parts of different kinds. Between atoms other than H it is O–O at 2.63 Å.", "No moments survive from a start with parallel spins.", "The band gap is direct, at the zone-boundary point k = (1, 0, 0). The conduction bands are as low at Γ, to within 0.01 eV. Here k is in the reciprocal axes of the conventional cell."]}, "run_times": {"relaxation_and_ground_state": ["The learned potential PET-MAD, first guess at the structure, which DFT may not use (62 atoms): 28 s on 4 vCPUs (Intel Xeon).", "r²SCAN+rVV10 single point, 2 runs (62 atoms, 24 k-points, spin-polarised): 11 to 21 s each on 16 vCPUs (Intel Xeon).", "r²SCAN+rVV10 relaxation, 5 runs (62 atoms): from 8 s (24 k-points, 2 steps) to 26 s (24 k-points, 12 steps) on 16 vCPUs, summing to 74 s.", "r²SCAN+rVV10 single point with band energies, 2 runs (62 atoms, 24 k-points): 9 s (bands at 23 k-points) and 29 s (bands at 62 k-points) on 16 vCPUs.", "Together these used 40 vCPU-minutes."]}}